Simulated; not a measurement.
{"film": "amorphous In–Ga oxide (In:Ga = 1:5)", "defect": "an oxygen vacancy", "method": "Plane-wave PAW DFT in VASP 6.6.1, with the potentials In_d, Ga_d_GW, Zn, O and H, at 450 eV, in a periodic amorphous cell of about 72 metal atoms, made self-consistent at the one k-point (¼, ¼, ¼). Each run begins with a rough one in PBEsol, which in a charged cell gives a BRMIX warning, as it starts from neutral atoms. Every run is a single point at a structure that r²SCAN relaxed in our DFT code, in a cell that a learned potential had quenched. A defect's structure is a minimum from a search about one site. It needn't be the lowest there, nor its charge the stable one. The cell has one defect for about 100 O, and a uniform background cancels any charge. Its O are matched to the perfect film's by the least movement, which also names any vacant site, and a distance from the defect is from the nearest of that site and its H. r²SCAN and LAK are meta-GGAs, and HSE06 is a screened hybrid. A quadrupole coupling, as NMR sees it, is C_Q = eQV_zz/h, where V_zz is the largest principal value in size of the electric field gradient at the nucleus, with the atoms at rest and no spin. η is that tensor's asymmetry, from 0 to 1, and near 1 the sign of C_Q means little. Q is 2.85783 for ²H, −25.58 for ¹⁷O, 772 for ¹¹⁵In, 107 for ⁷¹Ga and 122 for ⁶⁷Zn, in mb (Pyykkö, Mol. Phys. 116, 1328, 2018), the last good to 8%. The cores are frozen, so their polarisation is left out. The atoms described are any H, any hydroxyl's O, the nearest metal to any H on metal and, where electrons are trapped, the nearby metal or pair of metals whose spheres gain most s electrons in r²SCAN. Beside an H, those must also match the metals that hold the electrons in our DFT code. If that leaves no O or no metal, the most changed one is added, which is that within 4 Å whose 1s level the defect moves most, up or down. In, Ga and Zn count as bonded to O within 2.65, 2.35 and 2.5 Å, and to H within 2.45, 2.2 and 2.25, and H to O within 1.3.", "film's_making": "The film is modelled by 8 cubic, periodic and stoichiometric cells of 180 atoms, with no surface and no hydrogen of their own. A learned potential cooled each from a melt, at 10 K/ps from 1,900 to 700 K, at no pressure. r²SCAN relaxed the cells to zero pressure, though a cube keeps a shear stress of about 1 GPa, and aged them: it put a vacancy (neutral, and +2) or a proton at each O, or a hydride beside each metal atom, relaxed, undid that and relaxed again, and kept any form that was over 0.04 eV lower with no O–O or metal–metal bond. A wider search can still find lower ones. A sputtered or ALD film isn't made so, and its structure may differ.", "known_errors": "Against PySCF's r²SCAN with all electrons in 11 small molecules, the gradients at In, Ga and Zn were on average 10 to 12% too small with the usual potentials, and 2 to 4% with semicore ones, which free the next s and p shells. With either they were about 4% too small at O, and 3% too large at H. In four cells of amorphous InGaZnO₄, semicore potentials raised In's by 10%, Ga's by 9% and Zn's by 4%. No value here is corrected for that. In five defects' cells with the usual potentials, a cutoff of 600 eV or four k-points moved an element's in r²SCAN by under 1% on average. No larger cell was tried, and no second code has repeated a film.", "lab_check": "Against seven measured couplings of Zn, Ga and O in crystalline oxides and hydroxides, r²SCAN's median miss was 20%, which misses our bar of 15%, LAK's 20% and HSE06's 18%. r²SCAN's were 20 to 26% too small at three Ga, 43% at the one Zn, and up to 17% too large at three O. With semicore potentials, which we tried afterwards, its median miss was 18%. We found none at In or H, or in a film.", "series": "Quadrupole couplings: oxygen vacancies in amorphous In–Ga oxide (In:Ga = 1:5)", "cell": {"name": "cell 3, site 95, from a later search", "atoms_with_no_defect": "In12 Ga60 O108", "side_Å": 13.06, "film's_density_g/cm³": 5.5}, "charge": "+2", "metals_about_the_vacant_site_in_the_perfect_film": "Ga3", "atoms_within_4_Å_of_the_defect_or_described_below,_by_their_numbers_in_this_cell,_xyz_in_Å": "the vacant site: 0.00 0.00 0.00; O 146: -1.50 -0.77 -0.94; Ga 31: -1.37 1.06 -1.39; O 127: -1.35 2.00 0.24; O 86: 2.45 0.57 -0.39; Ga 22: 2.04 -1.18 -1.00; O 128: 0.24 1.68 -2.15; O 99: 1.69 -2.17 0.47; O 124: 0.89 -1.31 -2.40; Ga 39: 1.71 2.15 -1.03; Ga 49: -0.79 -1.94 -2.25; Ga 55: -2.10 1.42 1.81; O 126: 0.48 -1.58 2.70; Ga 61: -2.85 -1.47 0.22; O 143: -2.91 -0.24 1.56; O 79: 1.29 3.20 0.46; O 115: -0.90 1.13 3.17; In 5: -0.13 -3.26 1.22; Ga 68: 2.24 -1.67 2.18; Ga 12: -0.47 3.70 0.11; O 92: -2.11 -3.07 0.72; O 111: -2.99 1.24 -2.22; Ga 29: -0.33 -0.53 3.93", "nuclei": [{"nucleus": "¹⁷O of atom 127", "is": "the most changed O within 4 Å", "neighbours_(and_how_many_O_each_metal_has)": "Ga at 1.83 Å (4 O), Ga at 1.88 Å (4 O), Ga at 1.92 Å (4 O)", "from_the_defect_Å": 2.42, "in_the_perfect_film": "Ga at 1.86 Å (4 O), Ga at 1.87 Å (4 O), Ga at 1.94 Å (5 O)", "moved_from_there_Å": 0.17, "in_the_perfect_film_in_r²SCAN": {"C_Q_MHz": 4.96, "η": 0.28}, "C_Q_MHz": {"r²SCAN": 6.31, "LAK": 5.88, "HSE06": 6.53}, "η": {"r²SCAN": 0.43, "LAK": 0.45, "HSE06": 0.43}}, {"nucleus": "⁷¹Ga of atom 55", "is": "the most changed metal within 4 Å", "neighbours": "O at 1.83, 1.83, 1.86 and 1.95 Å; nearest metal Ga at 2.75 Å", "from_the_defect_Å": 3.12, "in_the_perfect_film": "O at 1.81, 1.85, 1.87 and 1.93 Å; nearest metal Ga at 2.73 Å", "moved_from_there_Å": 1.37, "in_the_perfect_film_in_r²SCAN": {"C_Q_MHz": -23.7, "η": 0.4}, "C_Q_MHz": {"r²SCAN": 19.6, "LAK": 19.6, "HSE06": 20.1}, "η": {"r²SCAN": 0.34, "LAK": 0.34, "HSE06": 0.34}}], "other_atoms_within_4_Å": {"columns": "the atom (and its neighbours), its distance from the defect in Å, C_Q in MHz in the perfect film in r²SCAN, the same here in r²SCAN, LAK and HSE06, and η here in r²SCAN", "rows": ["O 146 (Ga3) 1.93 5.36 5.40 5.00 5.64 0.23", "Ga 31 (4 O, was 5 O) 2.22 -14.8 -15.5 -15.4 -16.2 0.57", "O 86 (Ga3) 2.55 7.16 6.71 6.27 6.91 0.15", "Ga 22 (4 O, was 5 O) 2.56 12.1 -19.9 -19.9 -20.8 0.74", "O 128 (Ga3) 2.74 6.60 7.01 6.69 7.14 0.24", "O 99 (InGa2) 2.79 5.34 5.78 5.39 5.97 0.62", "O 124 (Ga3) 2.87 4.84 4.94 4.61 5.11 0.29", "Ga 39 (4 O) 2.93 10.8 12.4 -12.4 12.8 0.99", "Ga 49 (4 O) 3.07 -16.6 -18.0 -18.1 -19.0 0.30", "O 126 (InGa2) 3.17 5.66 6.14 5.66 6.37 0.48", "Ga 61 (4 O) 3.22 -10.2 15.6 15.5 16.3 0.51", "O 143 (Ga3) 3.31 6.20 5.19 4.82 5.39 0.37", "O 79 (Ga3) 3.48 5.37 5.62 5.29 5.75 0.38", "O 115 (Ga3) 3.48 6.38 6.44 6.07 6.58 0.53", "In 5 (5 O) 3.48 88 106 105 113 0.41", "Ga 68 (4 O) 3.55 -23.7 -22.3 -22.2 -23.2 0.72", "Ga 12 (4 O) 3.73 17.6 -20.9 -21.0 -21.8 0.71", "O 92 (In2Ga) 3.79 4.83 4.61 4.29 4.81 0.73", "O 111 (InGa2) 3.92 6.58 6.35 5.94 6.59 0.25", "Ga 29 (4 O) 3.98 -17.1 -17.4 -17.3 -18.1 0.77"]}, "run_times": ["r²SCAN ground state, with core levels and field gradients, in VASP, 2 runs (179 to 180 atoms): 464 to 642 s each on 16 vCPUs (AMD EPYC, Intel Xeon).", "LAK ground state, with core levels and field gradients, in VASP (179 atoms): 816 s on 16 vCPUs (Intel Xeon).", "HSE06 ground state, with core levels and field gradients, in VASP (179 atoms): 4,255 s on 16 vCPUs (AMD EPYC)."]}